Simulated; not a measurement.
{"formula": "ScAlN2", "space_group": "Pmc2_1", "property": "barrier to an atom's migration", "of": {"atom": "N", "mechanism": "interstitial", "path": "the easiest"}, "method": {"name": "r²SCAN in a supercell, on paths from nudged elastic bands in the learned potential PET-MAD", "program": "The DFT code, with UPET 0.3.1 and ASE 3.30 for the paths", "known_error": "For insulators' own interstitials we have compared only four barriers with measurements, and plain r²SCAN was 0.2 to 0.4 eV too low for F in three fluorites, and 0.06 for Ag in AgBr; the highest of those barriers is about 1.0 eV."}, "notes": ["The barrier is the least energy, above the lowest form of one isolated interstitial, at which the hops that were found join into an endless path. The energy to make the interstitial, its binding to other defects, and zero-point motion are left out.", "The supercell has 64 atoms and repeats every 9.9 Å, with the crystal's lattice held. The supercell is neutral, but its interstitial may pass charge to the crystal's bands, and a real one may be charged.", "The potential's own values, the hops' lengths and the size corrections come from structures that the learned potential PET-MAD relaxed and DFT didn't. The potential was trained on r²SCAN.", "Each energy has its own size correction, for the strain between the defect and its periodic copies, which the potential finds in a cell of 256 atoms.", "For such a defect a potential can be much farther from DFT than for a simple ion in a salt.", "An element's sites are numbered in the order in which the structure lists them.", "Fixed settings of the search for hops, unless a run says otherwise: BFGS relaxes the defect's forms to 0.015 eV/Å or for 150 steps, whichever comes first. A band starts with 5 to 9 images between its ends, and has springs of 1 eV/Å² and the improved tangent. FIRE moves it to 0.3 eV/Å or for 25 steps, and then, with its top image climbing and looser limits for the others, to 0.04 eV/Å or for 80 steps. A band that passes a resting place is split there. A top image that hasn't settled is then moved on its own, by BFGS. A hop is given up if its ends relax to other places, if over 0.12 eV/Å is left on its top image, or if an atom jumps over 2.2 Å between images. In a larger cell BFGS relaxes each form and saddle to 0.01 eV/Å or for 110 steps, with a saddle kept from moving along its band. Any band still running 120 minutes into the search is stopped, and so is any relaxation at 180 minutes.", "Fixed settings of DFT's correction of a hop: it takes up to 10 quasi-Newton steps, which start from the potential's force constants and move no atom over 0.2 Å. They end once the next is predicted to change the energy by under 0.02 eV, or 0.06 after the last that is allowed, and that change is added. A saddle whose first forces reach 0.15 eV/Å (rms) is also tested by a step off it, if any step is left.", "The remaining notes are on the crystal's structure and ground state.", "The gap in r²SCAN is typically 20 to 30% too narrow, by our tests."], "caution": "Some of these results are doubtful; see the notes after them.", "values": {"barrier_eV": 1.34, "path_crosses_the_crystal": "along a", "hops_calculated_in_DFT": [{"between": "form A and form B", "atoms_move_by_Å": [2.89, 0.77, 0.76], "saddle_above_the_lowest_form_eV": 1.34}], "energy_above_the_lowest_form_eV": {"form A": 0.0, "form B": 1.34}, "size_correction_in_the_barrier_eV": 0.1, "by_the_learned_potential_alone": {"barrier_eV": 1.14, "energies_along_the_limiting_hop_without_size_correction_eV": [0.0, 0.02, 0.02, 0.01, 0.35, 0.54, 1.04]}}, "structure": {"cell": {"a": 3.323, "b": 5.904, "c": 4.952}, "sites": [["Sc", "2a", 0, 0.1755, 0], ["Al", "2b", 0.5, 0.3403, 0.4814], ["N", "2a", 0, 0.1831, 0.5643], ["N", "2b", 0.5, 0.3594, 0.1015]], "relaxed_in": "r²SCAN", "starting_structure": "an ordered model of a disordered alloy, made by putting other elements into a structure from the Materials Project or the Crystallography Open Database and relaxing it with the learned potential PET-OMat"}, "ground_state": {"method": "r²SCAN", "program": "dft", "energy_above_hull_meV_per_atom": 197, "magnetic_order": "none"}, "notes_on_the_results": {"notes": ["As the potential relaxes it, without DFT, the interstitial can rest in several forms. Form A is a pair of N atoms 1.41 Å apart, in place of one on a site of N1. Form B, which is 1.14 eV higher, is at (0.50, 0.61, 0.45), with 1 Al at 1.84 Å, 2 Sc at 2.15 Å and 1 N at 1.36 Å. Form C, which is 1.55 eV higher, is at (0.50, 0.73, 0.39), with 1 Al at 1.91 Å, 2 Sc at 1.95 Å and 1 N at 1.40 Å. Form D, which is 1.97 eV higher, is at (0.50, 0.14, 0.18), with 1 Al at 2.00 Å, 2 Sc at 2.01 Å and 1 N at 1.43 Å.", "In the potential the limiting hop only rises, with no saddle, so its top is the interstitial at its upper end.", "The supercell's net moment is 1.0 μB with the interstitial at rest, and 1.0 at the saddle. Each was started from one pattern of spins, and other states of the spins or orbitals, which weren't searched, could shift the barrier.", "On the potential's interstitial and saddle, r²SCAN found forces of 0.33 eV/Å (rms). Relaxing them in r²SCAN moved atoms by up to 0.14 Å. That took 2 steps for the interstitial and 2 steps for the saddle.", "No barrier is given for all three directions, since the search in the learned potential failed to reach the saddle of a hop that may decide the barrier, and a second search, in PET-OMat, gave no sound path either.", "In the supercell the potential has 1.04 eV for the saddle that limits its own easiest path, and on the same structures, with no atom moved, a second potential, PET-OMat, has 1.05 eV.", "The search follows a limited number of forms and hops, and can miss a lower path. Of 23 candidate hops, 3 were followed to a saddle.", "The remaining notes are on the crystal's structure and ground state.", "Another structure of this formula, one from the Materials Project in space group Pna2_1, lies 20 meV per atom below the crystal."]}, "run_times": {"this_property": ["The learned potential PET-MAD, relaxations and nudged elastic bands for an interstitial's hops (65 atoms, at least 3 paths, minima and saddles relaxed again with 257 atoms): 2.0 h on 16 vCPUs (Intel Xeon).", "The learned potential PET-MAD, finite-difference Hessian to precondition DFT's steps, 3 runs (65 atoms): 37 to 45 s each on 4 vCPUs (Intel Xeon), summing to 2.0 min.", "r²SCAN single point, 9 runs (65 atoms, 1 k-point, spin-polarised): 19 to 27 s each on 4 vCPUs (AMD EPYC), summing to 3.3 min.", "Together these used 33 vCPU-hours."]}}